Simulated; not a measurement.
{"formula": "Na2Mn(CO3)2", "space_group": "R-3", "property": "electric field gradients and quadrupole couplings", "method": {"name": "r²SCAN+U (U = 1.7 eV on Mn)", "program": "dft", "known_error": "In our tests on 74 crystals, none a known magnet or with a U, 83 quadrupole couplings lay typically 10% from the measured ones, but small ones can be far off, and in four salts with nearly degenerate d orbitals Fe's Mössbauer splittings were mostly 1.6 to 3 times too large."}, "notes": ["The gradients are for atoms at rest. Vzz is the tensor's principal value of largest size. A coupling is the size of eQVzz/h, for the isotope's tabulated quadrupole moment Q (Stone, IAEA, INDC(NDS)-0833, 2021).", "The remaining notes are on the crystal's structure and ground state.", "In our tests on oxides of divalent Mn or Ni, the gap in r²SCAN with a U was mostly too narrow, by up to 1.8 eV.", "r²SCAN+U can choose the wrong magnetic order, or give one to a crystal that really has none."], "caution": "Some of these results are doubtful; see the notes after them.", "values": {"sites": {"Na": {"Vzz_1e21_V_per_m2": 0.143, "asymmetry": 0.0, "Vzz_axis": "along c", "isotope": "23Na", "quadrupole_coupling_size_MHz": 0.361, "highest_NQR_line_MHz": 0.18}, "Mn": {"Vzz_1e21_V_per_m2": -0.88, "asymmetry": 0.01, "isotope": "55Mn", "quadrupole_coupling_size_MHz": 7.0, "highest_NQR_line_MHz": 2.1}, "C": {"Vzz_1e21_V_per_m2": 3.05, "asymmetry": 0.0}, "O": {"Vzz_1e21_V_per_m2": -12.6, "asymmetry": 1.0, "isotope": "17O", "quadrupole_coupling_size_MHz": 7.81, "highest_NQR_line_MHz": 2.07}}}, "structure": {"cell": {"a": 4.985, "c": 16.76}, "sites": [["Na", "6c", 0, 0, 0.1939], ["Mn", "3a", 0, 0, 0], ["C", "6c", 0, 0, 0.4128], ["O", "18f", 0.0503, 0.4434, 0.2527]], "relaxed_in": "r²SCAN+U (U = 1.7 eV on Mn)", "starting_structure": "a calculated one, made by putting other elements into a structure from the Materials Project or the Crystallography Open Database and relaxing it with the learned potential PET-OMat"}, "ground_state": {"method": "r²SCAN+U", "program": "dft", "energy_above_hull_meV_per_atom": 0, "magnetic_order": "antiferromagnetic"}, "notes_on_the_results": {"notes": ["The gradients are those of the magnetic state, whose order, uneven filling of the orbitals or slight distortion can give a site a gradient or an asymmetry that the structure's symmetry forbids. Where it makes a site's atoms differ, the largest is given. Vzz runs from −12.6 to +12.6 at O. An NQR line leaves out the hyperfine field of that order, which would split it.", "Where the asymmetry is near 1, Vzz's sign and axis say little."]}, "run_times": {"this_property": ["r²SCAN+U single point with electric field gradients (22 atoms, 160 k-points, spin-polarised): 63 s on 16 vCPUs (Intel Xeon)."]}}